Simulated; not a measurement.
{"formula": "Sr3Cu4Si2", "space_group": "C2/m", "property": "optical response and colour of a metal", "method": {"name": "r²SCAN", "program": "dft", "known_error": "In our tests on 21 metals, its reflectance near 633 nm missed the measured one by 4 percentage points in the median, but by 19 to 28 in copper, TiN and AuAl₂, and in an earlier test by 38 in VN."}, "notes": ["The spectrum is that of independent particles, without local fields or spin–orbit coupling. The free electrons' damping isn't calculated, but taken as 0.1 eV. The transitions between bands are smeared by 0.1 eV, and their lifetimes, which would smooth peaks and dips, are left out.", "A reflectance is a flat surface's at normal incidence, and the colour is that of its mirror reflection in daylight. They and ε are means over polarisations. The film is free-standing and has that mean ε, and the sunlight is AM1.5G. The sphere is far smaller than the wavelength, and a value for a range is a mean over photon energy.", "r²SCAN puts the filled d bands of Cu too high, so any transitions from them begin too low, in a true metal by some tenths of an eV.", "The lowest plasmon is taken as the first energy at which ε₁ rises through zero with an ε₂ under 2, or under 5 if that zero is sharp. The strongest peak of energy loss can lie far higher. Over 8 eV ε₁ often grazes zero, so the plasmon can be many eV wide, and another zero could have counted. Its energy hasn't been tested against measurement."], "structure": {"cell": {"a": 10.892, "b": 4.2, "c": 8.518, "beta": 103.15}, "sites": [["Sr", "2a", 0, 0, 0], ["Sr", "4i", 0.377, 0, 0.619], ["Cu", "4i", 0.0911, 0, 0.6503], ["Cu", "4i", 0.2516, 0, 0.9216], ["Si", "4i", 0.3207, 0, 0.2153]], "relaxed_in": "r²SCAN", "starting_structure": "a calculated one from the Alexandria database"}, "values": {"unscreened_plasma_energy_of_free_electrons_eV": 3.04, "least_unscreened_plasma_energy_over_polarisations_eV": 1.93, "polarisation_of_plasmon_and_onset": "in the direction in which the crystal conducts best", "lowest_plasmon_eV": 11.94, "interband_onset_eV": null, "reflectance_percent": {"450 nm": 50, "550 nm": 55, "633 nm": 57, "650 nm": 58}, "permittivity_at_633_nm": {"ε1": -4.5, "ε2": 15}, "interband_ε2": {"0.5 eV": 56, "0.75 eV": 29, "1 eV": 25, "1.25 eV": 22, "1.5 eV": 21, "2 eV": 14, "3 eV": 6.8, "5 eV": 5.8}, "plasmonic_quality_−ε1/ε2_at_633_nm": 0.31, "colour_CIELAB": {"L*": 79, "a*": -2, "b*": 5, "C*": 5}, "sunlight_absorbed_by_an_opaque_piece_percent": 44, "daylight_through_a_10_nm_film_percent": 33, "width_of_hyperbolic_range_eV": 0.0, "absorption_of_a_small_sphere_in_water_um2_per_um3": {"400 to 700 nm": 25, "700 to 1350 nm": 5.5}, "mean_interband_ε2_from_800_to_2500_nm": 27}, "ground_state": {"method": "r²SCAN", "program": "dft", "energy_above_hull_meV_per_atom": 45, "magnetic_order": "none"}, "notes_on_the_results": {"notes": ["The free electrons' plasma energy is 3.04 eV (4.2 along b, 2.5 at 26° from c and 1.9 at 13° from a). The plasmon is given for light polarised in the direction in which the crystal conducts best. That polarisation's ε₁ first rises through zero at 3.56 eV, but with an ε₂ of 5.0 that is too damped to count as a plasmon. The lowest zero that is sharp, or has little loss, is the plasmon at 11.94 eV.", "Up to 8 eV, the mean ε₂ of the transitions between bands has a local peak of 7.2 at 4.1 eV. For light polarised in the direction in which the crystal conducts best, the ε₂ of the transitions between bands is already over 1 at 0.3 eV, the lowest energy that is looked at, so no onset is given. A clear window, in which it stays under 1 just above the plasmon, is looked for only where the plasmon lies under 5 eV.", "At 633 nm, by axis, ε is −12 + 19i at 31° from c, −7.7 + 12i along b and 6.1 + 14i at 18° from a. Depending on the polarisation, the reflectance runs from 42 to 67%, a contrast of 25 points.", "Between 0.5 and 5 eV, a small sphere of it in water absorbs with its most prominent peak at 3.36 eV, where its cross-section for each volume is 51 μm² per μm³ and ε is −2.0 + 5.4i for the polarisation that absorbs most. By 5 eV that cross-section has risen further, to 80. The sphere's plasmon needs ε₁ near −3.5 and a small ε₂.", "From 0.36 eV to 3.94 eV, ε₁ is negative for one polarisation and positive for another, and that is the widest of several such stretches. But to count as hyperbolic it has to be larger in size than ε₂ in both, and no such range is 0.05 eV wide. Within that stretch it comes nearest at 1.27 eV, where ε is −17 + 19i along b and 8.8 + 10i at 16° from a."]}, "run_times": {"this_property": ["r²SCAN single point with independent-particle optics (9 atoms, 300 k-points, 128 bands, k·p interpolation between the k-points): 2.6 min on 4 vCPUs (AMD EPYC)."]}}